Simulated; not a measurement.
{"formula": "Sr4Bi2O9", "space_group": "P2_1/c", "property": "point defect", "of": {"defect": "Cr on Bi's site", "site": ["Bi", "4e", 0.3303, 0.5069, 0.8376]}, "method": {"name": "HSE06 supercell at one k-point, with the atoms held where r²SCAN left them after a search in PBEsol, and corrected for its size", "program": "VASP 6.6.1, with our DFT code for the band gap and the permittivities, and pydefect 0.10.1 for the correction", "known_error": "Twelve levels of V to Ni in five semiconductors, none an oxide or halide, lay 0.2 eV too near the valence band on average and up to 0.75."}, "notes": ["Only the nearest neighbours are listed, so longer bonds may be left out.", "The remaining notes are on the crystal's structure and ground state.", "The gap in r²SCAN is typically 20 to 30% too narrow, by our tests."], "values": {"host_band_gap_eV": 2.36, "stable_charges": [1, 0], "further_charges_may_be_stable": true, "transition_levels": [{"charges": "+1/0", "above_valence_band_eV": 1.38, "below_conduction_band_eV": 0.98}]}, "structure": {"cell": {"a": 8.45, "b": 6.124, "c": 19.716, "beta": 114.96}, "sites": [["Sr", "4e", 0.0718, 0.0525, 0.8293], ["Sr", "4e", 0.1592, 0.001, 0.6673], ["Sr", "4e", 0.2499, 0.5528, 0.0097], ["Sr", "4e", 0.4177, 0.0477, 0.1667], ["Bi", "2a", 0, 0, 0], ["Bi", "2b", 0.5, 0, 0], ["Bi", "4e", 0.3303, 0.5069, 0.8376], ["O", "4e", 0.0912, 0.2107, 0.5548], ["O", "4e", 0.143, 0.6637, 0.5986], ["O", "4e", 0.1518, 0.0513, 0.3792], ["O", "4e", 0.194, 0.1896, 0.2462], ["O", "4e", 0.2166, 0.7133, 0.2788], ["O", "4e", 0.2256, 0.5388, 0.4666], ["O", "4e", 0.4623, 0.0336, 0.6907], ["O", "4e", 0.4697, 0.2046, 0.9065], ["O", "4e", 0.4967, 0.7176, 0.9353]], "relaxed_in": "r²SCAN", "starting_structure": "a guess, made by putting other elements into another crystal's structure, and relaxing or resizing it with learned potentials"}, "ground_state": {"method": "r²SCAN", "program": "our DFT code", "energy_above_hull_meV_per_atom": 0, "magnetic_order": "none"}, "notes_on_the_results": {"notes": ["Charges from +1 to −3 were calculated, in a supercell of 120 atoms whose images lie 10.4 Å apart. There, at one mean-value k-point, away from Γ, VASP relaxed 28 defect structures with PBEsol, and then, with r²SCAN, the best at each charge that the defect held. A relaxation stops, often at its first step in the second functional, once it is predicted to gain under 4 meV more in the first or 8 meV in the second, and that gain is counted. One that runs out of steps may have up to 50 meV left. The size correction (after Kumagai and Oba) uses a static permittivity of 16 to 25 by axis. Of three sites it is on the one that is lowest at a charge of +1, by 0.47 and 1.53 eV in PBEsol. Its other charges were started only there, and on another site its levels may differ.", "VASP then ran HSE06 on two of the defect's structures and on the perfect cell, with the atoms held. Those are the states that were stable in r²SCAN or might become so, with any other spin that lay lowest in PBEsol but that neither of the two could hold, and the hybrid hasn't tested any other charge. The valence-band top is the perfect cell's highest level, moved by r²SCAN's step from its k-point to the true top, and the gap of 2.4 eV is HSE06's by our DFT code. These values leave out spin–orbit coupling, which widens the ground state's gap by 0.03 eV.", "As the Fermi level rises through the gap, the defect's charge goes from +1 to 0. (+1/0) lies 1.38 eV above the valence-band top and 0.98 eV below the conduction-band bottom. No negative state was found to be stable in the gap (but no starting structure put a second electron into the first one's distortion).", "Counting from the valence-band top, the study from r²SCAN's energies, in the same gap, has (+1/0) at 1.49 eV. That study's energy at a charge of 0 isn't plain r²SCAN's, whose self-interaction tends to spread a carrier. The trapped electron's energy is taken from its orbital, as calculated in the same structure without that carrier.", "At a charge of +1, it has 4 O at 1.66 to 1.70 Å, where Bi had 6 O at 2.03 to 2.30 Å (of which 2 O are now 2.54 to 2.77 Å away), and lies 0.4 Å off the site. At a charge of 0, with one unpaired electron and 86% of the atoms' spin on one Cr, it has 4 O at 1.71 Å, where Bi had 6 O at 2.03 to 2.30 Å (of which 2 O are now 2.61 to 2.78 Å away), and lies 0.4 Å off the site.", "With self-interaction taken out, the study in r²SCAN traps an electron 0.87 eV from the conduction-band bottom, at a charge of 0. Methods can differ by half an eV or more on such a carrier, even on one structure.", "Where Cr has a partly filled d or f shell, its levels are less sure, since its structures and spins come from semilocal functionals, and a hybrid too can misplace such a shell. At a charge of −3, r²SCAN's own state would be stable. It is left out, since this method can't put a further electron's energy on the same footing as the trapped first one's, so the defect may well turn negative. Not every starting structure settled in the search for a distortion that traps an electron at a charge of +1, so a lower state at a charge of 0 may have been missed."]}, "run_times": {"this_property": ["Our DFT code, r²SCAN single point (60 atoms, 12 k-points): 12 s on 16 vCPUs (Intel Xeon).", "Our DFT code, HSE06 single point with band energies (60 atoms, 8 k-points, bands at 3 k-points): 4.8 min on 32 vCPUs (Intel Xeon).", "Our DFT code, r²SCAN single point with band energies (60 atoms, 30 k-points, bands at 4 k-points): 33 s on 16 vCPUs (Intel Xeon).", "Our DFT code, r²SCAN DFPT Γ-point phonons, permittivity and Born charges with their ground state (60 atoms, 24 k-points, further k-points of its own for the field's response): 22 min on 16 vCPUs (Intel Xeon).", "pydefect, finite-size charge corrections, 35 runs: 2 to 7 s each on 4 vCPUs, summing to 97 s.", "Its runs, timed or not, include those on the perfect crystal, and the semilocal search for the defect's structures."]}}